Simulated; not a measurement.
{"formula": "Na2Gd2MgSi4O12F2", "space_group": "P2_1/c", "property": "altermagnetism and spin splitting", "method": {"name": "r²SCAN", "program": "dft", "known_error": "Its classing of a given order agreed with a second analysis for all 137 antiferromagnets in our tests, so it is as sure as the calculated order and structure."}, "notes": ["These values belong to the calculated collinear order, which may well not be the real one, and another order would have others.", "The remaining notes are on the crystal's structure and ground state.", "The gap in r²SCAN is typically 20 to 30% too narrow, by our tests.", "r²SCAN can choose the wrong magnetic order, or give one to a crystal that really has none."], "caution": "The crystal's structure or ground state is in some doubt; see the notes after the results.", "structure": {"cell": {"a": 5.164, "b": 7.498, "c": 14.364, "beta": 90.23}, "sites": [["Na", "4e", 0.5009, 0.0392, 0.7886], ["Gd", "4e", 0.4855, 0.2291, 0.5428], ["Mg", "2a", 0, 0, 0], ["Si", "4e", 0.0241, 0.7402, 0.814], ["Si", "4e", 0.0373, 0.6291, 0.1148], ["O", "4e", 0.1398, 0.5409, 0.8466], ["O", "4e", 0.1383, 0.238, 0.9463], ["O", "4e", 0.1465, 0.7284, 0.2098], ["O", "4e", 0.1652, 0.6257, 0.3856], ["O", "4e", 0.2856, 0.2426, 0.6865], ["O", "4e", 0.2869, 0.5566, 0.0585], ["F", "4e", 0.3371, 0.5388, 0.5615]], "relaxed_in": "r²SCAN", "starting_structure": "a measured one from the Crystallography Open Database"}, "values": {"is_altermagnet": false, "largest_spin_moment_within_a_sphere_μB": 6.86, "best_other_order_less_best_altermagnet_meV_per_magnetic_atom": -0.8}, "ground_state": {"method": "r²SCAN", "program": "dft", "energy_above_hull_meV_per_atom": 0, "magnetic_order": "antiferromagnetic", "kind_of_order_is_decided_in_this_method": false}, "notes_on_the_results": {"notes": ["In the calculated order, spins are opposed in all of the Gd–Gd pairs at 3.65 Å and in all at 4.25 Å. The real crystal's pattern can be another.", "It isn't an altermagnet, since an inversion takes one spin's atoms to the other's, which makes the two spins' bands the same at every k-point. Of the orders that were searched, the best altermagnet lies 0.8 meV per Gd higher. That compares the best order of each sort on the structure and k-points of the search's rougher runs, and so leaves out what each gains by relaxing.", "The remaining notes are on the crystal's structure and ground state.", "The magnetic order is undecided, since the lowest states are too close to rank with confidence."]}}